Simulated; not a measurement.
{"material": "amorphous SiO₂/largely crystalline HfO₂ with an oxide layer of 50% B and 50% Mg", "family": "dipole layers between amorphous silica and largely crystalline hafnia", "design": {"dopant": "Mg", "codopant": "B", "share": 50}, "added_cations_1e14_per_cm2": {"B": 3.63, "Mg": 3.63}, "method": "Learned potentials made this structure. NEP89 quenched the two films, and PET-MAD relaxed them, and then, with every mass set to 25 u, melted the middle of the stack at 5000 K, held it at 3200 K for 4.5 ps, cooled it to 1400 K in 9 ps and then to 100 K, and relaxed it. r²SCAN at 500 eV (PAW, Γ point, dipole correction) then relaxed it for up to 12 steps, towards 0.12 eV/Å. Atoms tagged 0 stayed where the potentials put them, and those tagged 2 moved as one body. The undoped stacks' and crystalline oxides' values were calculated beforehand in the DFT code, with the same PAW files. A threshold shift is the vacuum step of a blank, which is the same stack with a layer of HfO₂, less this stack's.", "check_against_measurements": "This method missed its check: for six elements, differences between mean shifts were 0.32 V off, where 0.25 was allowed and predicting no change gives 0.44. That supports a large change's direction, and not its size. The other quantities are unchecked.", "limits": "There is no silicon channel, gate metal or fixed charge, and the layer was put at the interface by hand. The potentials have no explicit long-range electrostatics. PET-MAD's energies favour large dipoles more than r²SCAN's do, so it probably exaggerates differences between layers. The slab's free faces can set its gap. The melt's height is fixed by an assumed volume for each oxide, which the added thickness mostly repeats.", "note": "This is one small glass. Its step scatters from glass to glass by 0.6 to 1.2 V, depending on the layer, so only the mean of many is a prediction. A state's shares are as the DFT code divides it among the atoms, and another division would give other shares.", "zero_of_the_shifts": "The blank only adds HfO₂ to HfO₂, which should shift nothing, yet its vacuum step lies 0.26 ± 0.05 V from that of the stack with no layer, for an unknown cause. So the zero of these shifts is unsure by about that much, and those from the blank were mostly more negative than the measured ones. This layer's mean shift is negative from the blank and positive from the stack with no layer, so the calculation doesn't show which way it moves a threshold.", "threshold_shift_of_all_cells_V": {"mean": -0.23, "standard_error": 0.079, "cells": 127, "mean_from_the_stack_with_no_layer": 0.039}, "r2SCAN": {"vacuum_step_hafnia_less_silica_eV": 1.069, "slab_gap_eV": 2.848, "highest_filled_state_shares": {"O": 0.94, "Si": 0.0, "Hf": 0.0, "Mg": 0.02, "B": 0.03}, "lowest_empty_state_shares": {"O": 0.68, "Si": 0.29, "Hf": 0.01, "Mg": 0.02, "B": 0.0}, "threshold_shift_V": -2.692, "largest_force_left_eV_per_angstrom": 0.277, "dopants": {"B": {"effective_coordination_number": 2.85, "oxygen_bond_angstrom": 1.367, "share_of_its_oxygens_on_Si": 0.27, "share_of_its_oxygens_on_Hf": 0.45}, "Mg": {"effective_coordination_number": 3.85, "oxygen_bond_angstrom": 2.036, "share_of_its_oxygens_on_Si": 0.5, "share_of_its_oxygens_on_Hf": 0.5}}, "Si_O_Si_bridges": 40, "oxygens_on_one_Si": 15, "O_O_bonds": 0}, "structure_from_the_learned_potentials": {"cell_angstrom": [10.5, 10.5, 28.0], "elements": "O Si O Si O O O Si Si Si Si O O O O O O O Si O O O O O O O O Si Si O O O Si Si Si Si O O O O O Si O Si Si O O Si O O O Si Si Si O O Si O O O O O O O O O O Si Si O O Si O O O O Hf O Hf O Hf O O O O O O O Hf O O O O Hf O Hf Hf Hf Hf Hf O O O O O O O O Hf Hf O O O O O O O O Hf Hf O O Hf O Hf O O Hf O Hf O Hf O O Hf O Hf O Hf Hf O Hf O O O Mg O O Mg Mg B B O B O O O Mg B O O O", "tags": "111000110111011110001100110111010010110011110001111000000001000001000001122112111111121221121221221122221211112111222112122222222112112122121122111111111111111111", "positions_angstrom": [[8.604, 3.436, 11.485], [2.673, 2.581, 13.578], [6.836, 2.23, 10.148], [8.991, 2.382, 6.328], [5.299, 9.043, 7.227], [9.316, 6.219, 5.242], [1.746, 1.283, 13.431], [8.768, 1.065, 18.091], [4.609, 7.704, 7.81], [1.936, 4.796, 11.396], [7.232, 10.138, 12.624], [2.548, 9.47, 12.578], [9.418, 9.768, 7.589], [0.159, 0.024, 11.775], [6.922, 5.65, 9.659], [2.404, 6.272, 11.608], [4.355, 5.139, 9.519], [3.86, 3.095, 8.115], [1.38, 1.75, 6.687], [6.755, 5.609, 5.234], [2.518, 3.705, 12.446], [4.87, 7.615, 9.399], [10.026, 8.776, 5.241], [5.055, 3.831, 5.975], [6.136, 3.143, 12.641], [2.324, 3.241, 15.048], [8.08, 2.36, 7.682], [5.445, 6.222, 10.128], [9.271, 4.871, 11.32], [8.226, 9.358, 11.54], [10.437, 7.407, 7.439], [7.779, 1.183, 12.484], [5.292, 5.45, 5.908], [2.692, 6.386, 6.259], [2.935, 1.279, 9.257], [8.342, 5.941, 8.868], [5.448, 6.533, 11.695], [9.514, 5.355, 9.79], [0.071, 2.704, 6.6], [8.96, 0.892, 5.623], [2.027, 4.199, 9.835], [1.199, 10.268, 13.028], [0.311, 4.795, 11.94], [9.492, 10.037, 10.78], [9.948, 10.167, 6.091], [8.339, 5.241, 7.427], [8.464, 3.611, 5.409], [7.674, 1.414, 9.0], [8.941, 0.735, 9.782], [8.602, 5.906, 12.336], [5.982, 2.705, 15.026], [4.161, 2.634, 6.593], [5.199, 0.071, 7.742], [8.218, 5.172, 5.808], [0.951, 0.298, 6.088], [2.693, 2.35, 5.921], [10.4, 7.28, 5.809], [2.547, 5.174, 7.352], [3.906, 0.121, 8.72], [10.2, 8.874, 9.847], [8.208, 7.57, 8.708], [5.4, 6.366, 7.275], [3.919, 6.022, 5.224], [6.625, 0.3, 8.449], [1.715, 1.569, 8.25], [3.042, 1.441, 10.777], [4.995, 1.237, 6.616], [9.597, 8.398, 8.439], [3.162, 4.442, 8.68], [3.12, 7.67, 7.153], [1.366, 6.71, 5.407], [7.304, 2.503, 11.704], [5.432, 9.815, 19.141], [1.813, 9.784, 22.771], [1.814, 6.286, 22.776], [10.29, 4.206, 16.889], [4.11, 4.621, 18.667], [1.812, 2.784, 22.772], [3.953, 1.09, 18.668], [8.109, 6.264, 18.374], [1.385, 9.81, 17.625], [7.765, 0.984, 16.751], [5.405, 2.712, 19.029], [2.879, 2.875, 18.789], [5.312, 6.302, 19.16], [4.218, 4.536, 20.762], [8.983, 7.09, 14.517], [9.468, 4.542, 20.761], [2.964, 8.035, 22.347], [0.242, 9.413, 19.153], [8.006, 4.162, 16.645], [9.472, 8.034, 20.762], [8.223, 10.125, 18.747], [2.96, 1.035, 22.344], [6.739, 1.037, 20.958], [10.24, 5.741, 13.896], [0.378, 9.784, 21.242], [5.629, 6.286, 21.246], [4.047, 7.987, 18.639], [9.198, 8.057, 18.556], [9.465, 1.041, 20.759], [1.493, 4.536, 20.957], [9.504, 9.788, 22.71], [9.502, 2.789, 22.712], [6.073, 6.102, 14.945], [9.506, 6.286, 22.718], [3.898, 5.04, 14.947], [2.518, 4.572, 16.906], [1.401, 6.523, 17.194], [9.134, 4.493, 18.661], [6.743, 4.538, 20.956], [0.264, 3.176, 19.128], [2.365, 1.038, 17.158], [7.681, 9.592, 14.09], [4.214, 1.036, 20.762], [7.065, 6.286, 22.775], [4.255, 9.787, 22.72], [0.332, 9.66, 14.273], [6.501, 9.827, 17.449], [8.21, 1.037, 22.344], [5.231, 0.95, 17.097], [4.255, 6.284, 22.715], [8.214, 8.035, 22.346], [1.498, 8.036, 20.956], [2.961, 4.534, 22.346], [7.062, 2.788, 22.773], [6.745, 8.035, 20.958], [5.625, 2.787, 21.246], [7.064, 9.785, 22.772], [6.418, 2.729, 17.03], [9.415, 4.161, 14.672], [5.626, 9.785, 21.247], [8.214, 2.549, 18.603], [5.446, 4.506, 17.21], [0.375, 2.786, 21.243], [0.091, 6.297, 18.833], [8.212, 4.537, 22.345], [1.489, 1.035, 20.955], [1.306, 2.738, 17.529], [0.377, 6.287, 21.246], [2.85, 6.272, 18.67], [9.172, 8.871, 15.175], [4.22, 8.042, 20.765], [4.252, 2.786, 22.714], [2.522, 8.173, 17.094], [6.496, 6.296, 16.997], [5.419, 8.119, 17.181], [5.686, 10.027, 12.296], [6.842, 6.462, 13.162], [3.536, 7.589, 12.439], [9.198, 4.138, 16.0], [5.5, 2.652, 13.796], [4.149, 7.276, 14.179], [2.95, 4.38, 15.581], [10.488, 8.245, 16.9], [4.225, 2.018, 13.517], [2.92, 9.801, 18.944], [3.975, 0.344, 12.21], [4.714, 6.219, 14.715], [7.994, 8.522, 16.824], [1.077, 6.147, 15.221], [10.324, 1.046, 17.528]]}, "structure_after_r2SCAN": {"cell_angstrom": [10.5, 10.5, 28.0], "elements": "O Si O Si O O O Si Si Si Si O O O O O O O Si O O O O O O O O Si Si O O O Si Si Si Si O O O O O Si O Si Si O O Si O O O Si Si Si O O Si O O O O O O O O O O Si Si O O Si O O O O Hf O Hf O Hf O O O O O O O Hf O O O O Hf O Hf Hf Hf Hf Hf O O O O O O O O Hf Hf O O O O O O O O Hf Hf O O Hf O Hf O O Hf O Hf O Hf O O Hf O Hf O Hf Hf O Hf O O O Mg O O Mg Mg B B O B O O O Mg B O O O", "tags": "111000110111011110001100110111010010110011110001111000000001000001000001122112111111121221121221221122221211112111222112122222222112112122121122111111111111111111", "positions_angstrom": [[8.568, 3.442, 11.253], [2.861, 2.751, 13.416], [6.735, 2.274, 10.022], [8.991, 2.382, 6.328], [5.299, 9.043, 7.227], [9.316, 6.219, 5.242], [1.927, 1.466, 13.24], [9.027, 1.45, 17.683], [4.609, 7.704, 7.81], [1.872, 4.819, 11.36], [7.236, 10.302, 12.629], [2.587, 9.594, 12.41], [9.418, 9.768, 7.589], [0.287, 0.233, 11.566], [6.917, 5.649, 9.639], [1.955, 6.35, 11.904], [4.345, 5.141, 9.528], [3.86, 3.095, 8.115], [1.38, 1.75, 6.687], [6.755, 5.609, 5.234], [2.773, 3.839, 12.237], [4.851, 7.608, 9.392], [10.026, 8.776, 5.241], [5.055, 3.831, 5.975], [6.084, 3.443, 12.353], [2.49, 3.522, 14.81], [8.08, 2.36, 7.682], [5.449, 6.222, 10.129], [9.334, 4.813, 11.181], [8.35, 9.521, 11.648], [10.437, 7.407, 7.439], [7.638, 1.368, 12.412], [5.292, 5.45, 5.908], [2.692, 6.386, 6.259], [2.961, 1.306, 9.239], [8.342, 5.941, 8.868], [5.439, 6.56, 11.68], [9.59, 5.325, 9.653], [0.071, 2.704, 6.6], [8.96, 0.892, 5.623], [1.983, 4.342, 9.781], [1.297, 10.492, 12.844], [0.319, 4.512, 11.797], [9.539, 10.138, 10.748], [9.948, 10.167, 6.091], [8.339, 5.241, 7.427], [8.464, 3.611, 5.409], [7.648, 1.434, 8.975], [8.922, 0.783, 9.742], [8.75, 6.009, 12.034], [6.217, 3.076, 14.724], [4.161, 2.634, 6.593], [5.199, 0.071, 7.742], [8.218, 5.172, 5.808], [0.951, 0.298, 6.088], [2.693, 2.35, 5.921], [10.4, 7.28, 5.809], [2.547, 5.174, 7.352], [3.906, 0.121, 8.72], [10.184, 8.903, 9.846], [8.208, 7.57, 8.708], [5.4, 6.366, 7.275], [3.919, 6.022, 5.224], [6.625, 0.3, 8.449], [1.715, 1.569, 8.25], [3.147, 1.562, 10.734], [4.995, 1.237, 6.616], [9.597, 8.398, 8.439], [3.162, 4.442, 8.68], [3.12, 7.67, 7.153], [1.366, 6.71, 5.407], [7.216, 2.638, 11.544], [5.7, 10.228, 18.718], [2.086, 10.202, 22.365], [2.087, 6.705, 22.369], [10.624, 4.712, 16.525], [4.396, 5.041, 18.272], [2.084, 3.202, 22.365], [4.208, 1.496, 18.264], [8.369, 6.602, 18.096], [1.604, 10.224, 17.228], [8.034, 1.376, 16.343], [5.676, 3.136, 18.632], [3.158, 3.298, 18.36], [5.585, 6.751, 18.717], [4.491, 4.955, 20.355], [9.224, 7.449, 13.98], [9.741, 4.96, 20.354], [3.237, 8.453, 21.94], [0.492, 9.825, 18.754], [8.347, 4.516, 16.231], [9.744, 8.452, 20.356], [8.485, 10.49, 18.29], [3.233, 1.453, 21.938], [7.012, 1.455, 20.552], [10.625, 6.17, 13.424], [0.651, 10.203, 20.836], [5.902, 6.704, 20.84], [4.255, 8.427, 18.236], [9.434, 8.418, 18.244], [9.738, 1.459, 20.353], [1.766, 4.955, 20.551], [9.777, 10.207, 22.304], [9.775, 3.207, 22.305], [6.246, 6.484, 14.664], [9.779, 6.704, 22.311], [4.194, 5.172, 14.483], [2.824, 5.022, 16.495], [1.64, 6.898, 16.841], [9.405, 4.873, 18.287], [7.016, 4.956, 20.549], [0.54, 3.574, 18.729], [2.617, 1.436, 16.76], [7.643, 9.901, 14.14], [4.487, 1.454, 20.355], [7.338, 6.704, 22.368], [4.528, 10.205, 22.313], [0.428, 9.978, 14.093], [6.724, 10.224, 17.007], [8.483, 1.455, 21.937], [5.492, 1.376, 16.707], [4.528, 6.702, 22.308], [8.487, 8.454, 21.939], [1.771, 8.454, 20.549], [3.234, 4.952, 21.939], [7.335, 3.206, 22.366], [7.018, 8.453, 20.551], [5.898, 3.206, 20.839], [7.337, 10.203, 22.366], [6.713, 3.144, 16.708], [9.805, 4.611, 14.295], [5.899, 10.203, 20.84], [8.472, 2.93, 18.216], [5.746, 4.926, 16.829], [0.648, 3.205, 20.836], [0.362, 6.72, 18.483], [8.485, 4.955, 21.939], [1.762, 1.454, 20.548], [1.576, 3.143, 17.138], [0.65, 6.705, 20.839], [3.107, 6.672, 18.28], [9.306, 9.089, 14.945], [4.493, 8.46, 20.358], [4.525, 3.204, 22.308], [2.699, 8.575, 16.724], [6.714, 6.804, 16.76], [5.556, 8.589, 16.738], [5.741, 10.044, 12.179], [7.1, 6.606, 12.954], [3.403, 7.691, 12.488], [9.549, 4.586, 15.613], [5.61, 2.946, 13.584], [4.136, 7.508, 14.182], [3.215, 4.676, 15.222], [10.653, 8.612, 16.541], [4.39, 2.164, 13.414], [3.157, 10.229, 18.538], [4.08, 0.436, 12.184], [4.889, 6.473, 14.474], [8.123, 8.689, 16.554], [1.295, 6.612, 14.835], [10.58, 1.466, 17.128]]}, "run_times": ["melt and quench of 2 cells with the learned potential PET-MAD, 64 runs (162 atoms): 2,674 to 4,575 s each on 4 vCPUs (AMD EPYC, Intel Xeon).", "r²SCAN relaxation, 128 runs (162 atoms): 99 to 1,332 s each on 16 vCPUs (AMD EPYC, Intel Xeon).", "HSE06 single point, 4 runs (162 atoms): 365 to 832 s each on 16 vCPUs (AMD EPYC, Intel Xeon)."]}